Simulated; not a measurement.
{"formula": "KTl2WCl8", "space_group": "P2/m", "property": "band gap", "method": {"name": "HSE06, without phonons or spin–orbit coupling", "program": "dft", "known_error": "In our one test on a magnet of a 4d or 5d metal HSE06's gap was about 2 eV wider than the measured one, and in 44 magnetic insulators of 3d metals it missed by 0.7 eV on average."}, "notes": ["Whether the gap is direct is judged in the zone of the magnetic cell, which is twice as large as the crystal's primitive cell and folds its bands.", "Spin–orbit coupling, which is left out, may narrow this gap.", "In our tests on 202 insulators with thallium, it took 0.15 eV off the gap in the median, and up to 1.0.", "An atomic sphere holds only a third to three quarters of a 4d or 5d ion's spin.", "The remaining notes are on the crystal's structure and ground state.", "The magnetic orders were compared without spin–orbit coupling, which is strong on W, and can change which is lowest.", "r²SCAN+U+rVV10 can choose the wrong magnetic order, or give one to a crystal that really has none."], "caution": "The crystal's structure or ground state is in some doubt; see the notes after the results.", "values": {"band_gap_eV": 1.25, "gap_type": "indirect", "least_direct_gap_eV": 1.36, "band_gap_with_spin_orbit_eV": null, "sizes_of_the_largest_moments_within_atomic_spheres_μB": {"W": 0.62}}, "structure": {"cell": {"a": 5.759, "b": 8.989, "c": 7.638, "beta": 114.24}, "sites": [["K", "1a", 0, 0, 0], ["Tl", "2k", 0, 0.2372, 0.5], ["W", "1b", 0, 0.5, 0], ["Cl", "2m", 0.2981, 0, 0.7376], ["Cl", "2n", 0.2326, 0.5, 0.8185], ["Cl", "4o", 0.2636, 0.3117, 0.2044]], "relaxed_in": "r²SCAN+U+rVV10 (U = 3 eV on W)", "starting_structure": "a calculated one from the Alexandria database"}, "ground_state": {"method": "r²SCAN+U+rVV10", "program": "dft", "energy_above_hull_meV_per_atom": 99, "band_gap_eV": 0.78, "band_gap_with_spin_orbit_eV": 0.76, "magnetic_order": "antiferromagnetic"}, "notes_on_the_results": {"notes": ["HSE06 with spin–orbit coupling isn't set up here for magnets. The change that the coupling makes in r²SCAN+U+rVV10 would leave a gap of 1.23 eV, but what it does to this partly filled shell there needn't hold in HSE06.", "The remaining notes are on the crystal's structure and ground state.", "The crystal's strongest bonds, judged by their lengths, formed layers before its relaxation, and now form a three-dimensional network.", "The gap in r²SCAN+U+rVV10 may be too narrow, but a U on Mo or W can also open a gap in a crystal that is really a metal."]}, "run_times": {"this_property": ["HSE06 single point with band energies, 2 runs (24 atoms, 18 k-points, bands at 7 k-points, spin-polarised): 55 to 57 s each on 32 vCPUs (Intel Xeon).", "PBEsol+U single point, 2 runs (24 atoms, 4 k-points, spin-polarised): 10 to 12 s each on 4 vCPUs (AMD EPYC).", "PBEsol+U search for the lowest filling of the orbitals (24 atoms, 4 k-points, spin-polarised, light settings): 66 s on 4 vCPUs (AMD EPYC).", "Together these used 66 vCPU-minutes."]}}